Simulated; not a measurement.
{"formula": "Na2PtO3", "space_group": "Fddd", "property": "phonon spectrum", "method": {"name": "harmonic phonons by finite displacements in r²SCAN", "program": "The DFT code for the forces and phonopy 4.13 for the interpolation, with our own scripts for the force constants and sums", "known_error": "In our tests of r²SCAN on insulators without moments, the highest optical frequency at Γ, without any longitudinal shift, was typically 1.3% from the measured one (91 crystals) and the entropy at 298 K 1.2% (62), with nine in ten within about 6 and 4%, but one soft polar mode was 30% too low."}, "notes": ["The force constants are from frozen waves at 5 distinct wavevectors, on a superlattice that is at least 10 Å across.", "The LO–TO splitting is from Born charges and ε∞ found by perturbation theory with r²SCAN.", "The optical frequencies at Γ are without the shift of the longitudinal modes.", "The sums over the modes are given whether or not the crystal survives to each temperature, and leave out anharmonicity and thermal expansion.", "An instability between the calculated wavevectors could be missed, as could a weak one to a uniform strain.", "The Debye temperature is that of a Debye spectrum with the same mean frequency, and can lie far from the usual one, which rests on the sound waves.", "The dispersion's lines are in the reciprocal axes of the conventional cell, and run from Γ up to the wave that doubles the primitive cell. A point with * is interpolated, which is least sure for the lowest branches, and can make a real mode imaginary. At ζ = 0 the longitudinal modes have their shift for that direction.", "Wavevectors q are in the reciprocal axes of the conventional cell. After ≡ comes the shortest equivalent one.", "The values leave out spin–orbit coupling.", "The remaining notes are on the crystal's structure and ground state.", "In our tests on compounds of Rh, Ir, Pd, Pt or Au with oxygen or a halogen, the gap in r²SCAN was typically 30 to 50% narrower than HSE06's, which may itself be too wide."], "values": {"has_imaginary_modes": false, "highest_frequency_cm-1": 613, "optical_frequencies_at_gamma_cm-1": [85, 108, 124, 139, 153, 163, 163, 168, 170, 178, 185, 188, 194, 195, 202, 216, 217, 218, 224, 229, 233, 234, 237, 239, 240, 251, 255, 257, 262, 263, 282, 302, 308, 358, 364, 367, 369, 370, 384, 402, 402, 429, 432, 445, 449, 471, 479, 480, 483, 504, 511, 511, 513, 515, 516, 517, 519, 523, 529, 540, 540, 541, 543, 545, 549, 550, 574, 581, 587], "highest_longitudinal_frequency_at_gamma_cm-1": 613, "frequencies_at_zone_boundary_cm-1": {"q = (0, 0, 1)": [47, 47, 63, 63, 96, 96, 148, 148, 160, 160, 173, 173, 189, 189, 201, 201, 204, 204, 206, 206, 219, 219, 225, 225, 230, 230, 231, 231, 257, 257, 273, 273, 277, 277, 307, 307, 361, 361, 370, 370, 373, 373, 401, 401, 432, 432, 447, 447, 466, 466, 489, 489, 504, 504, 514, 514, 521, 521, 522, 522, 526, 526, 537, 537, 548, 548, 553, 553, 578, 578, 602, 602], "q = (1/2, 1/2, 1/2)": [74, 85, 105, 108, 115, 120, 146, 152, 154, 162, 165, 170, 171, 179, 186, 190, 191, 200, 208, 214, 218, 221, 227, 229, 235, 235, 244, 251, 259, 260, 261, 268, 270, 274, 277, 280, 362, 365, 371, 371, 389, 392, 398, 399, 433, 440, 445, 447, 466, 483, 484, 489, 500, 506, 511, 511, 515, 516, 520, 523, 526, 527, 532, 543, 546, 554, 555, 558, 565, 570, 583, 585], "q = (0, 1, 0)": [89, 89, 105, 105, 130, 130, 155, 155, 157, 157, 168, 168, 178, 178, 183, 183, 188, 188, 192, 192, 207, 207, 215, 215, 225, 225, 245, 245, 260, 260, 263, 263, 268, 268, 315, 315, 360, 360, 366, 366, 386, 386, 402, 402, 435, 435, 447, 447, 482, 482, 492, 492, 496, 496, 511, 511, 516, 516, 531, 531, 533, 533, 539, 539, 541, 541, 548, 548, 564, 564, 578, 578], "q = (1, 0, 0) ≡ (0, 1, 1)": [105, 105, 110, 110, 119, 119, 155, 155, 159, 159, 168, 168, 174, 174, 179, 179, 190, 190, 195, 195, 208, 208, 210, 210, 218, 218, 251, 251, 256, 256, 261, 261, 280, 280, 316, 316, 362, 362, 364, 364, 380, 380, 409, 409, 429, 429, 452, 452, 481, 481, 490, 490, 490, 490, 513, 513, 517, 517, 522, 522, 532, 532, 541, 541, 550, 550, 553, 553, 564, 564, 577, 577]}, "dispersion_cm-1": {"(ζ, 0, 0)": {"ζ = 0": [0, 0, 0, 85, 108, 124, 139, 153, 163, 165, 168, 170, 178, 188, 194, 195, 200, 202, 216, 217, 217, 224, 229, 233, 234, 239, 240, 245, 251, 255, 257, 262, 263, 282, 308, 308, 360, 364, 367, 369, 370, 384, 402, 402, 429, 432, 445, 449, 471, 480, 483, 487, 504, 511, 511, 513, 515, 516, 517, 523, 529, 534, 540, 541, 543, 545, 549, 550, 574, 581, 587, 606], "ζ = 1/2*": [77, 80, 99, 112, 112, 130, 142, 148, 149, 155, 161, 165, 177, 181, 189, 191, 192, 203, 206, 207, 222, 228, 230, 230, 239, 240, 241, 244, 246, 248, 254, 265, 269, 270, 309, 317, 364, 365, 368, 370, 379, 382, 399, 406, 420, 436, 452, 458, 472, 482, 485, 492, 494, 497, 499, 510, 515, 516, 519, 522, 527, 528, 541, 542, 547, 550, 551, 556, 569, 570, 578, 593], "ζ = 1": [105, 105, 110, 110, 119, 119, 155, 155, 159, 159, 168, 168, 174, 174, 179, 179, 190, 190, 195, 195, 208, 208, 210, 210, 218, 218, 251, 251, 256, 256, 261, 261, 280, 280, 316, 316, 362, 362, 364, 364, 380, 380, 409, 409, 429, 429, 452, 452, 481, 481, 490, 490, 490, 490, 513, 513, 517, 517, 522, 522, 532, 532, 541, 541, 550, 550, 553, 553, 564, 564, 577, 577]}, "(0, ζ, 0)": {"ζ = 0": [0, 0, 0, 85, 108, 124, 139, 163, 163, 168, 170, 170, 178, 185, 188, 194, 195, 202, 216, 217, 217, 224, 229, 233, 234, 237, 240, 240, 251, 255, 257, 262, 275, 282, 302, 308, 358, 364, 367, 369, 370, 384, 402, 402, 429, 432, 447, 449, 471, 479, 480, 494, 504, 511, 513, 515, 516, 517, 519, 523, 529, 540, 541, 541, 543, 545, 549, 550, 574, 581, 587, 599], "ζ = 1/2*": [49, 50, 94, 108, 119, 127, 136, 143, 162, 166, 174, 175, 177, 178, 186, 188, 196, 198, 198, 206, 207, 218, 230, 232, 233, 236, 253, 253, 253, 260, 260, 263, 266, 268, 278, 286, 358, 359, 364, 375, 393, 393, 397, 405, 438, 438, 442, 444, 465, 479, 488, 490, 503, 506, 509, 515, 515, 518, 521, 526, 528, 538, 539, 542, 542, 547, 551, 553, 572, 574, 579, 589], "ζ = 1": [89, 89, 105, 105, 130, 130, 155, 155, 157, 157, 168, 168, 178, 178, 183, 183, 188, 188, 192, 192, 207, 207, 215, 215, 225, 225, 245, 245, 260, 260, 263, 263, 268, 268, 315, 315, 360, 360, 366, 366, 386, 386, 402, 402, 435, 435, 447, 447, 482, 482, 492, 492, 496, 496, 511, 511, 516, 516, 531, 531, 533, 533, 539, 539, 541, 541, 548, 548, 564, 564, 578, 578]}, "(0, 0, ζ)": {"ζ = 0": [0, 0, 0, 85, 108, 124, 139, 153, 163, 163, 168, 170, 178, 185, 194, 195, 199, 202, 216, 217, 217, 224, 229, 233, 234, 237, 239, 240, 251, 255, 262, 263, 263, 282, 302, 308, 358, 364, 367, 369, 370, 384, 402, 402, 429, 433, 445, 449, 471, 479, 480, 483, 511, 511, 513, 515, 516, 517, 519, 522, 523, 540, 541, 541, 543, 545, 549, 550, 574, 581, 587, 613], "ζ = 1/2*": [23, 31, 50, 71, 92, 136, 136, 146, 155, 162, 171, 178, 184, 184, 194, 199, 201, 203, 210, 218, 218, 223, 225, 228, 229, 234, 235, 237, 249, 261, 265, 266, 275, 279, 304, 308, 358, 365, 367, 369, 370, 380, 401, 402, 430, 433, 446, 449, 466, 473, 484, 487, 507, 508, 513, 515, 518, 519, 520, 522, 524, 536, 537, 538, 545, 546, 547, 558, 571, 584, 591, 610], "ζ = 1": [47, 47, 63, 63, 96, 96, 148, 148, 160, 160, 173, 173, 189, 189, 201, 201, 204, 204, 206, 206, 219, 219, 225, 225, 230, 230, 231, 231, 257, 257, 273, 273, 277, 277, 307, 307, 361, 361, 370, 370, 373, 373, 401, 401, 432, 432, 447, 447, 466, 466, 489, 489, 504, 504, 514, 514, 521, 521, 522, 522, 526, 526, 537, 537, 548, 548, 553, 553, 578, 578, 602, 602]}}, "density_of_states": {"bin_width_cm-1": 40, "percent_of_modes": [0, 2, 5, 6, 12, 12, 11, 3, 1, 9, 4, 5, 12, 13, 6, 0]}, "mean_frequency_cm-1": 341, "mean_frequency_by_element_cm-1": {"Na": 236, "Pt": 192, "O": 461}, "debye_temperature_of_the_mean_frequency_K": 654, "widest_gap_cm-1": 39, "branch_groups": [{"branches": 36, "range_cm-1": [0, 318], "kinetic_energy_percent": {"Na": 61, "Pt": 29}}, {"branches": 8, "range_cm-1": [357, 411], "kinetic_energy_percent": {"O": 84, "Na": 14}}, {"branches": 28, "range_cm-1": [420, 613], "kinetic_energy_percent": {"O": 93}}], "zero_point_energy_meV_per_atom": 63.4, "vibrational_free_energy_meV_per_atom": {"50 K": 63, "100 K": 62, "200 K": 54, "298 K": 38, "600 K": -47, "1000 K": -216}, "vibrational_entropy_J_per_K_mol_atoms": {"50 K": 0.9, "100 K": 4.0, "200 K": 11.9, "298 K": 18.9, "600 K": 34.2, "1000 K": 46.4}, "isochoric_heat_capacity_J_per_K_mol_atoms": {"50 K": 2.2, "100 K": 7.5, "200 K": 15.5, "298 K": 19.6, "600 K": 23.4, "1000 K": 24.3}, "isochoric_specific_heat_at_298_K_J_per_g_K": 0.406, "mean_on_site_force_constant_N_per_m": {"Na": 82, "Pt": 608, "O": 212}, "rms_displacement_along_one_axis_at_298_K_Å": {"Na": 0.091, "Pt": 0.054, "O": 0.073}, "rms_displacement_along_one_axis_at_0_K_Å": {"Na": 0.058, "Pt": 0.025, "O": 0.052}, "rms_displacement_by_axis_at_298_K_Å": {"Na": {"a": 0.091, "b": 0.094, "c": 0.089}, "Pt": {"a": 0.056, "b": 0.053, "c": 0.051}, "O": {"a": 0.074, "b": 0.072, "c": 0.072}}}, "structure": {"origin_choice": 2, "cell": {"a": 6.37, "b": 8.932, "c": 18.749}, "sites": [["Na", "16g", 0.125, 0.125, 0.0455], ["Na", "16g", 0.125, 0.125, 0.3692], ["Pt", "16g", 0.125, 0.125, 0.5414], ["O", "16e", 0.4154, 0.125, 0.125], ["O", "32h", 0.1018, 0.355, 0.7144]], "relaxed_in": "r²SCAN", "starting_structure": "a measured one from the Crystallography Open Database"}, "ground_state": {"method": "r²SCAN", "program": "dft", "energy_above_hull_meV_per_atom": 0, "magnetic_order": "none"}, "notes_on_the_results": {"notes": ["The zone's boundary is listed only where a wave doubles the cell. The softest mode there has 68% of its kinetic energy on Pt, 17% on O and 15% on Na, and moves the atoms mostly along b."]}, "run_times": {"this_property": ["r²SCAN single point (24 atoms, 96 k-points): 29 s on 4 vCPUs (AMD EPYC).", "r²SCAN single point, 89 runs: from 13 s (24 atoms, 96 k-points) to 50 s (48 atoms, 48 k-points) on 16 vCPUs (AMD EPYC), summing to 46 min.", "r²SCAN DFPT permittivity and Born charges with their ground state (24 atoms, 63 k-points, further k-points of its own for the field's response): 16 s on 16 vCPUs (AMD EPYC).", "phonopy, phonon spectrum and thermal properties from given force constants (24 atoms): 7 s on 4 vCPUs (AMD EPYC).", "phonopy, phonon density of states from given force constants (24 atoms): 4 s on 4 vCPUs (AMD EPYC).", "phonopy, phonon dispersion from given force constants (24 atoms): 2 s on 4 vCPUs (AMD EPYC).", "Together these used 12 vCPU-hours."]}}